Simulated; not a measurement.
{"formula": "Tl2IrF6", "space_group": "P-3m1", "property": "Bader charges", "method": {"name": "r²SCAN, with Bader's analysis of the density", "program": "our DFT code", "known_error": "In our tests on over 100 crystals, our DFT code's and VASP's mean charges of an element differed by 0.01 e in the median, and by about 0.3 e at most, in perchlorates, where our DFT code's match a calculation with all the electrons."}, "notes": ["A Bader charge is not an oxidation state: in a salt it's usually smaller, and in an alloy it also counts how the atoms share the space.", "Our own script averages the atoms' charges, and gives any maximum of the density on a bond between two like atoms of a non-metal or metalloid to those atoms.", "The values leave out spin–orbit coupling.", "The remaining notes are on the crystal's structure and ground state.", "With spin–orbit coupling a gap in r²SCAN is usually too narrow, so it needn't be nearer the real one than the gap without.", "The magnetic orders were compared without spin–orbit coupling, which is strong on Ir, and can change which is lowest.", "r²SCAN can choose the wrong magnetic order, or give one to a crystal that really has none."], "caution": "The crystal's structure or ground state is in some doubt; see the notes after the results.", "structure": {"cell": {"a": 5.969, "c": 4.771}, "sites": [["Tl", "2d", "1/3", "2/3", 0.2916], ["Ir", "1a", 0, 0, 0], ["F", "6i", 0.1577, 0.8423, 0.7758]], "relaxed_in": "r²SCAN", "starting_structure": "a calculated one, made by putting other elements into a structure from the Materials Project or the Crystallography Open Database and relaxing it with the learned potential PET-OMat"}, "values": {"mean_charges_e": {"Tl": 0.93, "Ir": 2.13, "F": -0.66}, "mean_basin_volumes_Å3": {"Tl": 26.6, "Ir": 12.0, "F": 13.7}}, "ground_state": {"method": "r²SCAN", "program": "our DFT code", "energy_above_hull_meV_per_atom": 0, "magnetic_order": "antiferromagnetic"}, "notes_on_the_results": {"notes": ["The remaining notes are on the crystal's structure and ground state.", "Without a U, the gap in r²SCAN of a compound with moments on an open d shell can be several times too narrow.", "Spin–orbit coupling takes the ground state's largest spin moment from 0.52 to 0.28 μB."]}, "run_times": {"this_property": ["Our DFT code, r²SCAN single point with Bader charges (18 atoms, 192 k-points, spin-polarised): 20 s on 16 vCPUs (AMD EPYC)."]}}